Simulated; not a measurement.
{"formula": "HfSnS3", "space_group": "P2_1/m", "property": "electric field gradients and quadrupole couplings", "method": {"name": "r²SCAN+rVV10", "program": "dft", "known_error": "In our tests on 74 crystals, 83 quadrupole couplings of various elements lay typically 10% from the measured ones, and within 25% four times in five, though small ones can be far off."}, "notes": ["The gradients are for atoms at rest. Vzz is the tensor's principal value of largest size. A coupling is the size of eQVzz/h, for the isotope's tabulated quadrupole moment Q (Stone, IAEA, INDC(NDS)-0833, 2021). A site's number counts its element's sites in the structure's order.", "Spin–orbit coupling is left out, which can move the gradients at and beside Hf and Sn. In our tests it moved some heavy elements' by next to nothing, and Bi's in Bi₂Se₃ by over half."], "caution": "Some of these results are doubtful; see the notes after them.", "structure": {"cell": {"a": 7.239, "b": 3.683, "c": 8.962, "beta": 93.09}, "sites": [["Hf", "2e", 0.0635, 0.25, 0.1899], ["Sn", "2e", 0.4599, 0.25, 0.7999], ["S", "2e", 0.0878, 0.25, 0.6747], ["S", "2e", 0.3679, 0.25, 0.3433], ["S", "2e", 0.801, 0.25, 0.9792]], "relaxed_in": "r²SCAN+rVV10", "starting_structure": "a calculated one from the Alexandria database"}, "values": {"sites": {"Hf": {"Vzz_1e21_V_per_m2": 8.17, "asymmetry": 0.07, "isotope": "177Hf", "quadrupole_coupling_size_MHz": 666, "highest_NQR_line_MHz": 143}, "Sn": {"Vzz_1e21_V_per_m2": 13.4, "asymmetry": 0.82}, "S1": {"Vzz_1e21_V_per_m2": 4.25, "asymmetry": 0.22, "Vzz_axis": "at 73° to its shortest bond (to Hf)", "isotope": "33S", "quadrupole_coupling_size_MHz": 7.12, "highest_NQR_line_MHz": 3.59}, "S2": {"Vzz_1e21_V_per_m2": -5.9, "asymmetry": 0.01, "Vzz_axis": "at 23° to its shortest bond (to Hf)", "isotope": "33S", "quadrupole_coupling_size_MHz": 9.9, "highest_NQR_line_MHz": 4.95}, "S3": {"Vzz_1e21_V_per_m2": 1.72, "asymmetry": 0.11, "Vzz_axis": "towards a neighbouring Sn", "isotope": "33S", "quadrupole_coupling_size_MHz": 2.88, "highest_NQR_line_MHz": 1.44}}}, "ground_state": {"method": "r²SCAN+rVV10", "program": "dft", "energy_above_hull_meV_per_atom": 92, "magnetic_order": "none"}, "notes_on_the_results": {"notes": ["By Löwdin's projections, S1's p orbital along the axis of Vzz holds 1.48 electrons, and the two across it 1.58 each on average; S2's p orbital along the axis of Vzz holds 1.65 electrons, and the two across it 1.47 each on average; S3's p orbital along the axis of Vzz holds 1.53 electrons, and the two across it 1.59 each on average. These counts move charge from anions to cations, so they compare only between sites with like neighbours, and to about 0.03 electron. In our tests an imbalance of under 0.2 electron followed the gradient poorly.", "Where the asymmetry is near 1, Vzz's sign and axis say little.", "The remaining notes are on the crystal's structure and ground state.", "The crystal lies 92 meV per atom above another structure of this formula, a measured one (COD 2020347) in space group Pnma.", "At its size, the gap in r²SCAN+rVV10 is typically 20 to 40% too narrow, by our tests, and can be under half the real one."]}, "run_times": {"this_property": ["r²SCAN+rVV10 single point with electric field gradients (10 atoms, 150 k-points): 23 s on 4 vCPUs (AMD EPYC).", "r²SCAN+rVV10 single point (10 atoms, 150 k-points): 31 s on 4 vCPUs (AMD EPYC).", "Together these used 3.6 vCPU-minutes."]}}